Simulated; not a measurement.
{"step": "Al(CH3CH(CH2)CH3)(Cp)* → Al(CH3CH(CH2)CH3)* + (Cp)*", "abbreviations": {"CH3CH(CH2)CH3": "isobutyl, C4H9", "Cp": "cyclopentadienyl, C5H5"}, "face": "Al₃Ta(110)", "about": "Part of a network of reactions for the thermal atomic layer deposition of Al3Ta on itself. The slab was cut from the crystal at rev-vdW-DF2's lattice (a = 3.846, c = 8.550 Å), and is 8.1 Å thick, with its lowest 57% of atoms held and Al outermost. In rev-vdW-DF2 it had the lowest surface energy of 23 endings of 9 low-index faces that aren't polar, each in its smallest cell, at chemical potentials midway between those of the film's equilibria with its two neighbouring solids. In rev-vdW-DF2's tests of this slab with Cl, CO and an adatom, a finer k-mesh than the energies' moved an energy of adsorption by up to 0.01 eV (0.7%), a wider cell (where the site was the same) by 0.01 eV (0.6%), and more held layers by 0.04 eV (2.3%), where the percentages are of those energies' mean size.", "method": "Plane-wave PAW DFT in our DFT code. rev-vdW-DF2 made the structures and vibrations, from starts that learned potentials proposed, and r²SCAN+rVV10, optB88-vdW and RPBE are single points on those structures. optB88-vdW is close kin to rev-vdW-DF2, so their agreement shows little, and RPBE has no dispersion, so it binds large fragments too weakly. A star marks what is adsorbed. Each fragment is alone in its cell on a clean face, where a film that grows is crowded and rough. Energies are electronic, with no zero-point energy unless they say so. The slab is Al88Ta24, with its lowest 64 atoms held, in a cell of 1.86 nm² by 27.5 Å, with a dipole correction. Its k-mesh is 2×2 shifted for structures and 3×3 shifted for energies, which are extrapolated from a Gaussian smearing of 0.2 eV. Each energy had a search for lower electronic states. rev-vdW-DF2's also tested for a magnet, and the other methods have spin only where it found one. Wavenumbers are with the slab held still, so by the reduced mass the stretch of a bond to one of its atoms is too low, by up to about half where that atom is much the lighter. Reactants and products are each at their lowest found, and apart, from runs that aren't among those timed here. Atoms count as bonded within 1.22 times the sum of their covalent radii plus 0.1 Å, and hollows of different stacking aren't told apart.", "search": "The learned potential PET-MAD began 32 scans, and refined the lowest, which it also tried at 24 other places. Another learned potential climbed from 32 copies of the lowest tops. DFT tried 3 of the lowest paths, and a lower one may exist. Moves between sites and conformers are taken to be faster than the step. One calculator jumped between all these structures, which is the likely cause of any warning on its trajectory's energy.", "known_errors": ["Against 15 barriers of small molecules on Ru, Rh, Ir and NiAl, derived from measurements (three are those of functionals that match molecular beams, one of them RPBE), the mean absolute error was 0.41 eV (46% of the mean size) in rev-vdW-DF2, 0.50 (55%) in r²SCAN+rVV10, 0.35 (39%) in optB88-vdW and 0.16 (18%) in RPBE. On average rev-vdW-DF2 put the 7 from the gas 0.56 eV (77%) too low, the 5 splittings on the surface 0.29 eV (31%) too low and the 3 recombinations 0.28 eV (22%) too high. In rev-vdW-DF2, 29 differences between them of over 0.2 eV (0.87 on average) were 58% off, and 86% had the right sign. So rev-vdW-DF2 missed our pass mark (0.2 eV and 25%, with differences under 50% off and 85% right in sign). RPBE met it. Trends between faces are barely tested. No measured case had a halogen, a precursor or a large ligand, or was on Mo or a silicide.", "In all 26 whole reactions that were checked against tabulated enthalpies (of metal halides, carbonyls and RuO₄), all four methods put the way from the gaseous precursor to the film too far uphill, by a mean 1.6 to 1.9 eV a molecule (47% to 57% of the mean size). Their spread doesn't show this error, and how it's shared among the steps is unknown.", "A random 162 steps were searched again on PET-MAD alone, about three times as hard and from another seed. In rev-vdW-DF2 its top was over 0.1 eV lower (about 14% of a typical barrier) in 24, and that much higher in 11. Only 10 of the lower ones were converged saddles that lead to the products, and those were at most 0.5 eV lower.", "As a test of the program alone, VASP made r²SCAN+rVV10 single points on the same structures for 1099 steps of smaller fragments without spin. Its barriers differed from our DFT code's by a mean 0.004 eV (0.6% of their mean size), and by at most 0.03."], "outcome": "The top is a saddle that was converged on DFT's forces, with a negative curvature along its mode. DFT relaxations from its two sides gave the structures before and after it. Those could stop at 0.05 eV/Å, so either may be a shelf and no true minimum.", "top_above_the_reactants_eV": {"r²SCAN+rVV10": 0.62, "RPBE": 0.53}, "reaction_energy_eV": {"rev-vdW-DF2": 0.08, "r²SCAN+rVV10": 0.13, "optB88-vdW": 0.07, "RPBE": -0.15, "range": "0.28 eV, 260% of their mean size (0.06 eV without RPBE)", "signs": "differ, but only by RPBE's"}, "rates": {"about": "By transition-state theory, at kT/h over the highest in free energy of the top and the two sides, with no tunnelling, diffusion or count of equivalent paths. Where two fragments meet, a constant is per site, and is to be multiplied by both coverages. The adsorbate's atoms vibrate harmonically on a rigid slab, with imaginary modes and those under 50 cm⁻¹ raised to that, which understates the entropy of what is loosely bound.", "°C": [200, 300, 400], "forward": {"rev-vdW-DF2_zero_point_change_to_the_top_eV": -0.02, "rev-vdW-DF2_prefactor_over_the_top_at_300_°C_per_s": "4.7e+12", "log10_rate_constant_per_s": {"rev-vdW-DF2": [6.8, 7.8, 8.6], "r²SCAN+rVV10": [6.3, 7.4, 8.2], "optB88-vdW": [6.8, 7.9, 8.6], "RPBE": [7.2, 8.2, 8.9], "range": [0.9, 0.8, 0.7], "range_without_RPBE": [0.5, 0.5, 0.4]}}, "backward": {"rev-vdW-DF2_zero_point_change_to_the_top_eV": 0.0, "rev-vdW-DF2_prefactor_over_the_top_at_300_°C_per_s": "1.4e+12", "log10_rate_constant_per_s": {"rev-vdW-DF2": [7.0, 7.9, 8.5], "r²SCAN+rVV10": [7.0, 7.9, 8.6], "optB88-vdW": [6.9, 7.8, 8.5], "RPBE": [4.9, 6.2, 7.1], "range": [2.1, 1.7, 1.5], "range_without_RPBE": [0.1, 0.1, 0.1]}}}, "in_rev-vdW-DF2": {"apart": {"Al(CH3CH(CH2)CH3)(Cp)*": "Al to 3 Al and 1 Ta; C to 1 Al", "Al(CH3CH(CH2)CH3)*": "Al to 3 Al and 1 Ta", "(Cp)*": "C to 1 Al (×2)"}, "along_the_path": {"before": {"eV_against_the_top_on_the_structures_mesh": -0.56, "parting_Al1–C15_Å": 2.48, "bonded": "Al to 3 Al and 1 Ta; C to 1 Al"}, "top": {"eV_against_the_top_on_the_structures_mesh": 0.0, "parting_Al1–C15_Å": 2.69, "bonded": "Al to 4 Al and 1 Ta; C to 1 Al (×2)"}, "after": {"eV_against_the_top_on_the_structures_mesh": -0.06, "parting_Al1–C15_Å": 3.13, "bonded": "Al to 4 Al and 1 Ta; C to 1 Al (×2)"}}, "at_the_top": {"bonds_to_the_slab_Å": {"Al1–Ta(s)": [2.57], "Al1–Al(s)": [2.91, 2.93, 2.93, 2.95], "C15–Al(s)": [2.52], "C23–Al(s)": [2.55]}, "own_bonds_Å": {"Al1–C2": 1.99, "C2–C5": 1.54, "C5–C7": 1.53, "C5–C11": 1.53, "C15–C17": 1.42, "C17–C19": 1.4, "C19–C21": 1.41, "C15–C23": 1.46, "C21–C23": 1.42}, "bader_charge_e": -0.36, "bader_charges_e": {"Al1": 1.11, "C2": -0.68, "C5": 0.08, "C7": 0.03, "C11": 0.01, "C15": -0.37, "C17": -0.07, "C19": -0.06, "C21": -0.07, "C23": -0.34}, "work_function_eV": {"clean": 4.01, "with_it": 3.76}, "d_band_centre_of_the_bonded_atoms_when_clean_eV": 0.47, "largest_move_of_a_slab_atom_Å": 0.17, "wavenumbers_cm-1": "60i 31 50 53 68 85 98 120 127 152 161 183 205 222 248 285 357 382 421 551 573 618 663 665 720 731 797 806 816 830 874 893 929 939 960 989 1020 1043 1059 1068 1107 1143 1157 1180 1238 1293 1294 1313 1341 1346 1364 1388 1411 1427 1435 1437 1448 1451 2777 2891 2898 2927 2947 2959 2989 2993 3005 3070 3091 3102 3126 3132", "structure_Å": "Al1 0.00 0.00 1.36; C2 -0.52 -0.67 3.16; H3 -1.62 -0.54 3.22; H4 -0.10 -0.07 3.98; C5 -0.17 -2.16 3.39; H6 -0.56 -2.75 2.52; C7 -0.86 -2.71 4.64; H8 -0.52 -2.17 5.53; H9 -1.95 -2.61 4.57; H10 -0.62 -3.78 4.78; C11 1.34 -2.37 3.45; H12 1.78 -1.80 4.29; H13 1.85 -2.04 2.52; H14 1.59 -3.43 3.59; C15 0.83 2.25 2.58; H16 -0.16 2.00 2.97; C17 1.33 3.58 2.59; H18 0.72 4.48 2.59; C19 2.73 3.54 2.61; H20 3.40 4.40 2.64; C21 3.14 2.19 2.61; H22 4.17 1.83 2.62; C23 1.99 1.36 2.59; H24 2.00 0.34 2.96; Ta(s) 0.05 0.02 -1.21; Al(s) 0.31 2.62 0.14; Al(s) -0.24 -2.58 -0.05; Al(s) -2.42 -0.87 -0.03; Al(s) 2.51 0.89 0.14"}}, "notes": ["Whatever has over nine atoms other than H is in a wider cell than the rest. Each energy is taken against its own cell's clean slab."], "run_times": ["a search for a fragment's poses with the learned potential PET-MAD (136 atoms): 1,475 s on 16 vCPUs (AMD EPYC).", "a search for a step's saddles with the learned potential PET-MAD (136 atoms): 3,154 s on 16 vCPUs (AMD EPYC).", "rev-vdW-DF2 search for a saddle and its ends in our DFT code, with the learned potential PET-MAD choosing the steps (136 atoms): 18,529 s on 16 vCPUs (Intel Xeon).", "rev-vdW-DF2 relaxation of a slab in our DFT code (112 atoms): 74 s on 16 vCPUs (AMD EPYC).", "rev-vdW-DF2 single point on a slab in our DFT code, with a search for lower electronic states, 3 runs (112 to 136 atoms): 42 to 577 s each on 16 vCPUs (AMD EPYC).", "r²SCAN+rVV10 single point on a slab in our DFT code, with a search for lower electronic states, 2 runs (112 to 136 atoms): 257 to 424 s each on 16 vCPUs (AMD EPYC, Intel Xeon).", "optB88-vdW single point on a slab in our DFT code, with a search for lower electronic states, 2 runs (112 to 136 atoms): 103 to 150 s each on 16 vCPUs (AMD EPYC, Intel Xeon).", "RPBE single point on a slab in our DFT code, with a search for lower electronic states, 2 runs (112 to 136 atoms): 80 to 89 s each on 16 vCPUs (AMD EPYC, Intel Xeon).", "searches for saddles and their ends with a learned potential, and not DFT (136 atoms): 23 s on one shared H100.", "rev-vdW-DF2 force constants of an adsorbate by finite differences in our DFT code, 4 runs (136 atoms): 936 to 3,193 s each on 16 vCPUs (AMD EPYC, Intel Xeon)."]}